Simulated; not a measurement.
{"subject": "A step of wet etching: the B–N bond of B(OH)₂–NHB(NH₂)₂, attacked in water by HF, with 3 further water molecules", "context": "The cluster is a free molecule that stands for one site of boron nitride, with no lattice to hold it. The etchant is met in dilute HF. Clusters and etchants are crossed systematically, so this needn't be a workable etch, and one step's rate isn't a film's etch rate.", "cluster_smiles": "NB(N)[NH:2][B:1](O)O", "etchant_smiles": "[FH:3]", "numbered_atoms": "1 is the centre, 2 leaves it, and 3 or an atom like it attacks. Protons on N, O, S and halogens are free to move, so the names are of the starting forms.", "total_charge": 0, "method": {"search": "A learned potential (OrbMol-v2), with a correction for the solvent that we fitted to DFT, searched at random for the complexes, intermediates and saddles, with protons passing directly or by way of the other molecules. It kept only paths on which the named etchant breaks the named bond, though a water may bind the centre too, and which leave the cluster's other bonds whole. So an attack by another of the molecules, on another bond or on a capping group may be faster. Most of that search ran on a quicker network that we taught to copy the potential, which then refined the lowest. All structures are closed shells, so no path by way of radicals, or of the solid's own electrons and holes, was searched.", "structures_and_vibrations": "B3LYP-D4 in PySCF, in a C-PCM continuum of water with SMD's radii (but at least 2 Å for metals), then converged the lowest candidates, followed each saddle downhill to both its ends by relaxations in short steps, and gave the vibrations, by differences of its forces. Its basis is def2-SVP on H to F, and def2-TZVP on heavier atoms without the main groups' f functions, with diffuse functions on N, chalcogens and halogens. Every structure, vibration and energy here is from DFT or beyond. ", "energies": "Final energies are single points by PySCF, in the def2-TZVPD basis with density fitting, in SMD's continuum of water at 25 °C, with SMD18's radii for Br and I and at least 2 Å for each metal. Elements past Kr have def2's scalar-relativistic core potentials, and there is no other relativity, no spin–orbit coupling and no counterpoise correction. The second continuum is C-PCM, with 1.2 times the van der Waals radii (1.32 Å for H, and at least 2.4 Å for metals) and no surface tensions. The values in a vacuum are on the same structures. There most ions with two or more negative charges don't bind their last electrons, which only the basis holds in. CCSD(T) is a composite estimate of its basis limit in a vacuum, with ωB97M-V's solvation energy added: Hartree–Fock in quadruple zeta, MP2's correlation extrapolated from triple and quadruple zeta (both by PySCF), and Psi4's DLPNO-CCSD(T) less its local MP2 in triple zeta, with its normal cut-offs, but for a tight one on pairs and looser ones on triples. The bases are jun-cc-pV(n+d)Z for H, B to F and Al to Cl, cc-pwCVnZ for the d block, and aug-cc-pwCVnZ less its highest diffuse shell for the heavier p block, with core potentials from Cu on. The d block's outer cores and the heavier p block's d shells are correlated, and other cores are frozen. On 14 small reactions of ours, the local approximation was 0.014 eV (0.6% of their mean size) from canonical CCSD(T) on average, and at most 0.04 eV (3%), and bound every complex a little too weakly.", "charges_and_bond_orders": "Charges, Wiberg's bond orders (both in intrinsic atomic orbitals) and frontier levels are ωB97M-V's in SMD. Atoms are numbered by their lines in that point's own structure, and angles are in degrees.", "free_energies": "A free energy adds to each method's energy the zero-point and thermal terms of a rigid rotor and harmonic oscillator, with Grimme's free-rotor entropy for soft modes, at 1 mol/L. Each state is the lowest arrangement that was found for it, with no symmetry number or entropy of conformers, so values are for one bond. Changes of conformer and of hydrogen bonds, the moves of protons away from an intermediate's centre or within the reactants' and products' complexes, and a metal's uptake of water are all taken to be fast.", "barriers_and_rates": "The barrier is the largest rise in free energy along the path, from the separate reactants, their complex, or any intermediate that is reached before that rise's top. B3LYP-D4, with estimated thermal terms, judges which minima off the path are so reached. But where such a minimum seemed deep enough to raise the barrier, and its way in lay within about 30 kJ/mol of that top, ωB97M-V at 25 °C settles it for all methods. Every method's barrier is along the path that is lowest by ωB97M-V, which needn't be its own lowest. Rates are Eyring's, with no tunnelling or recrossing. The continuum is that of pure water at 25 °C at every temperature, which is a rough stand-in for a hot or concentrated bath, and its own entropy is counted in the energy. Bringing molecules together costs a gas's entropy here, so a barrier from the separate reactants probably grows too fast with temperature, by roughly 15 kJ/mol in 100 K, and these rates give no reliable activation energy."}, "known_errors": "These calculations missed their check against measurements, in every method. On 31 measured rates of molecules in water, ωB97M-V's barriers are 13 kJ/mol (17%) off on average, which is over a hundredfold in rate. It orders 49 of 53 clearly different pairs of molecules' rates rightly, but its differences are about as far off as the measured ones are large. Against 19 etch rates of Si, Ge and their compounds, each taken as one site's barrier, it's 27 kJ/mol (30%) off, and orders only 16 of 21 clear pairs rightly, so it doesn't predict selectivities. Its 22 activation energies are 30 kJ/mol (51%) too low on average. No molecule tested an oxidation, fluoride's attack on Si, or any bond of Si or Ge but Si–O, and nothing tested HfO₂, ZrO₂, a low-k film or any III–V compound but AlN. In our own tests, three new searches in place of the one, with an earlier and less thorough way of following them up, moved 102 barriers by 4 kJ/mol (6%) on average, 13 of them by over 10, and by at most 26. Converging and vibrating the structures again in a triple-zeta basis on every atom moved 21 smaller cases' barriers by 1.2 kJ/mol (1.4%) on average, and by at most 4. The forces leave out the grid's response. Adding it, on a finer grid, moved 34 structures' free energies by 0.3 kJ/mol on average (0.4% of a typical barrier), and by at most 3.", "separate_reactants": {"about": "The zero of every level is the cluster alone at 1 mol/L, and the etchant together with its waters at 1 mol/L, each in the continuum.", "cluster": {"centre": "B5", "centre's_charge": 0.92, "centre's_neighbours": [{"atoms": "B5–N4", "group": "NH(B), which leaves", "length_ang": 1.423, "bond_order": 1.03, "charge": -0.88, "hydrogen_bonds_accepted": 0}, {"atoms": "B5–O6", "group": "OH", "length_ang": 1.383, "bond_order": 0.98, "charge": -0.74, "hydrogen_bonds_accepted": 0, "angle_from_the_leaving_atom": 121}, {"atoms": "B5–O7", "group": "OH", "length_ang": 1.385, "bond_order": 0.99, "charge": -0.75, "hydrogen_bonds_accepted": 0, "angle_from_the_leaving_atom": 123}], "highest_filled_eV": -9.137, "lowest_empty_eV": 0.571}, "etchant_with_its_waters": {"molecules": "HF + 3 H₂O", "highest_filled_eV": -11.694}}, "mechanism": "associative: the centre takes a new group, and the bond breaks afterwards", "lowest_path_found": [{"point": "the reactants' complex", "molecules": "B₂H₈N₃O₂⁺ + F⁻ + 3 H₂O", "free_energy_at_25_C_kJ_per_mol": {"ωB97M-V": 9.7, "PBE0-D3(BJ)": 6.1, "r²SCAN-D4": 2.0, "LC-ωPBE-D3(BJ)": 8.1, "CCSD(T)": 13.9, "ωB97M-V in C-PCM": 22.0}, "energy_without_thermal_terms_by_ωB97M-V_kJ_per_mol": -54.8, "centre": "B5", "centre's_charge": 0.91, "centre's_neighbours": [{"atoms": "B5–N4", "group": "NH(B), which leaves", "length_ang": 1.444, "bond_order": 0.95, "charge": -0.86, "hydrogen_bonds_accepted": 0}, {"atoms": "B5–O6", "group": "OH", "length_ang": 1.385, "bond_order": 0.99, "charge": -0.74, "hydrogen_bonds_accepted": 0, "angle_from_the_leaving_atom": 115}, {"atoms": "B5–O7", "group": "OH", "length_ang": 1.363, "bond_order": 1.05, "charge": -0.76, "hydrogen_bonds_accepted": 0, "angle_from_the_leaving_atom": 127}]}, {"point": "saddle 1", "what": "Between the two ends of its descents, B5–F8 forms.", "unstable_mode_per_cm": "47i", "that_mode_mostly_changes": ["B5–F8"], "free_energy_at_25_C_kJ_per_mol": {"ωB97M-V": 59.5, "PBE0-D3(BJ)": 62.4, "r²SCAN-D4": 54.6, "LC-ωPBE-D3(BJ)": 60.7, "CCSD(T)": 69.3, "ωB97M-V in C-PCM": 70.4}, "energy_without_thermal_terms_by_ωB97M-V_kJ_per_mol": -5.2, "centre": "B5", "centre's_charge": 0.92, "centre's_neighbours": [{"atoms": "B5–N4", "group": "NH₂(B), which leaves", "length_ang": 1.534, "bond_order": 0.72, "charge": -0.71, "hydrogen_bonds_accepted": 0}, {"atoms": "B5–O6", "group": "OH", "length_ang": 1.345, "bond_order": 1.1, "charge": -0.73, "hydrogen_bonds_accepted": 0, "angle_from_the_leaving_atom": 121}, {"atoms": "B5–O7", "group": "OH", "length_ang": 1.36, "bond_order": 1.05, "charge": -0.71, "hydrogen_bonds_accepted": 0, "angle_from_the_leaving_atom": 114}, {"atoms": "B5–F8", "group": "F", "length_ang": 2.479, "bond_order": 0.11, "charge": -0.71, "hydrogen_bonds_accepted": 2, "angle_from_the_leaving_atom": 84}]}, {"point": "intermediate 1", "what": "an adduct", "molecules": "B₂H₈N₃O₂F + 3 H₂O", "free_energy_at_25_C_kJ_per_mol": {"ωB97M-V": -11.2, "PBE0-D3(BJ)": -8.5, "r²SCAN-D4": -12.4, "LC-ωPBE-D3(BJ)": -11.2, "CCSD(T)": -8.5, "ωB97M-V in C-PCM": -3.2}, "energy_without_thermal_terms_by_ωB97M-V_kJ_per_mol": -78.0, "centre": "B5", "centre's_charge": 0.95, "centre's_neighbours": [{"atoms": "B5–N4", "group": "NH₂(B), which leaves", "length_ang": 1.649, "bond_order": 0.56, "charge": -0.74, "hydrogen_bonds_accepted": 0}, {"atoms": "B5–O6", "group": "OH", "length_ang": 1.444, "bond_order": 0.83, "charge": -0.76, "hydrogen_bonds_accepted": 1, "angle_from_the_leaving_atom": 109}, {"atoms": "B5–O7", "group": "OH", "length_ang": 1.429, "bond_order": 0.85, "charge": -0.77, "hydrogen_bonds_accepted": 1, "angle_from_the_leaving_atom": 111}, {"atoms": "B5–F8", "group": "F", "length_ang": 1.429, "bond_order": 0.71, "charge": -0.52, "hydrogen_bonds_accepted": 0, "angle_from_the_leaving_atom": 103}]}, {"point": "saddle 2", "what": "Between the two ends of its descents, B5–N4 breaks.", "unstable_mode_per_cm": "220i", "that_mode_mostly_changes": ["N4–B5"], "free_energy_at_25_C_kJ_per_mol": {"ωB97M-V": 10.8, "PBE0-D3(BJ)": 13.6, "r²SCAN-D4": 6.3, "LC-ωPBE-D3(BJ)": 18.9, "CCSD(T)": 15.4, "ωB97M-V in C-PCM": 14.8}, "energy_without_thermal_terms_by_ωB97M-V_kJ_per_mol": -53.9, "centre": "B5", "centre's_charge": 0.99, "centre's_neighbours": [{"atoms": "B5–N4", "group": "NH₂(B), which leaves", "length_ang": 2.198, "bond_order": 0.21, "charge": -0.79, "hydrogen_bonds_accepted": 0}, {"atoms": "B5–O6", "group": "OH", "length_ang": 1.384, "bond_order": 0.95, "charge": -0.76, "hydrogen_bonds_accepted": 1, "angle_from_the_leaving_atom": 100}, {"atoms": "B5–O7", "group": "OH", "length_ang": 1.376, "bond_order": 0.99, "charge": -0.78, "hydrogen_bonds_accepted": 0, "angle_from_the_leaving_atom": 101}, {"atoms": "B5–F8", "group": "F", "length_ang": 1.38, "bond_order": 0.78, "charge": -0.48, "hydrogen_bonds_accepted": 0, "angle_from_the_leaving_atom": 95}]}, {"point": "the products' complex", "molecules": "BH₃O₃F⁻ + BH₇N₃⁺ + 2 H₂O", "free_energy_at_25_C_kJ_per_mol": {"ωB97M-V": -16.0, "PBE0-D3(BJ)": -13.5, "r²SCAN-D4": -18.4, "LC-ωPBE-D3(BJ)": -16.6, "CCSD(T)": -10.3, "ωB97M-V in C-PCM": -9.9}, "energy_without_thermal_terms_by_ωB97M-V_kJ_per_mol": -82.0, "centre": "B5", "centre's_charge": 0.95, "centre's_neighbours": [{"atoms": "B5–N4", "group": "NH₂(B), which leaves", "length_ang": 4.635, "bond_order": 0, "charge": -0.82, "hydrogen_bonds_accepted": 0}, {"atoms": "B5–O6", "group": "OH", "length_ang": 1.46, "bond_order": 0.78, "charge": -0.79, "hydrogen_bonds_accepted": 1}, {"atoms": "B5–O7", "group": "OH", "length_ang": 1.468, "bond_order": 0.76, "charge": -0.79, "hydrogen_bonds_accepted": 1}, {"atoms": "B5–F8", "group": "F", "length_ang": 1.457, "bond_order": 0.68, "charge": -0.55, "hydrogen_bonds_accepted": 0}, {"atoms": "B5–O9", "group": "OH", "length_ang": 1.464, "bond_order": 0.78, "charge": -0.78, "hydrogen_bonds_accepted": 1}]}], "barrier": {"at_25_C_kJ_per_mol": {"ωB97M-V": 59.5, "PBE0-D3(BJ)": 62.4, "r²SCAN-D4": 54.6, "LC-ωPBE-D3(BJ)": 60.7, "CCSD(T)": 69.3, "ωB97M-V in C-PCM": 70.4}, "range_over_the_methods_kJ_per_mol": 15.8, "that_range_as_percent_of_ωB97M-V's_barrier": 27, "by_ωB97M-V_it_runs": "from the separate reactants to saddle 1", "its_parts_by_ωB97M-V_kJ_per_mol": {"energy_in_a_vacuum": 19.9, "the_continuum": -25.1, "zero_point_energy": 13.7, "thermal_enthalpy": -0.9, "minus_T_times_entropy": 51.9}, "the_same_rise_by_the_structures'_B3LYP-D4_kJ_per_mol": 54.8}, "rates": [{"celsius": 25, "barrier_by_ωB97M-V_kJ_per_mol": 59.5, "log10_of_the_rate_per_second_with_1_mol_per_L_of_etchant": {"ωB97M-V": 2.4, "PBE0-D3(BJ)": 1.9, "r²SCAN-D4": 3.2, "LC-ωPBE-D3(BJ)": 2.2, "CCSD(T)": 0.7, "ωB97M-V in C-PCM": 0.5}, "log10_of_the_dilute_rate_constant_from_the_separate_reactants_by_ωB97M-V_L_per_mol_s": 2.4}, {"celsius": 80, "barrier_by_ωB97M-V_kJ_per_mol": 69.7, "log10_of_the_rate_per_second_with_1_mol_per_L_of_etchant": {"ωB97M-V": 2.6, "PBE0-D3(BJ)": 2.1, "r²SCAN-D4": 3.3, "LC-ωPBE-D3(BJ)": 2.4, "CCSD(T)": 1.1, "ωB97M-V in C-PCM": 1.0}}], "another_path": {"mechanism": "associative: the centre takes a new group, and the bond breaks afterwards", "points": ["the reactants' complex", {"point": "saddle 3", "what": "Between the two ends of its descents, B5–F8 forms.", "unstable_mode_per_cm": "243i", "that_mode_mostly_changes": ["B5–F8"], "free_energy_at_25_C_kJ_per_mol": {"ωB97M-V": 39.4, "PBE0-D3(BJ)": 43.0, "r²SCAN-D4": 35.2, "LC-ωPBE-D3(BJ)": 42.3, "CCSD(T)": 47.2, "ωB97M-V in C-PCM": 47.2}, "energy_without_thermal_terms_by_ωB97M-V_kJ_per_mol": -25.4, "centre": "B5", "centre's_charge": 0.88, "centre's_neighbours": [{"atoms": "B5–N4", "group": "NH(B), which leaves", "length_ang": 1.476, "bond_order": 0.86, "charge": -0.86, "hydrogen_bonds_accepted": 0}, {"atoms": "B5–O6", "group": "OH", "length_ang": 1.41, "bond_order": 0.91, "charge": -0.76, "hydrogen_bonds_accepted": 0, "angle_from_the_leaving_atom": 115}, {"atoms": "B5–O7", "group": "OH", "length_ang": 1.397, "bond_order": 0.96, "charge": -0.79, "hydrogen_bonds_accepted": 0, "angle_from_the_leaving_atom": 119}, {"atoms": "B5–F8", "group": "F", "length_ang": 1.927, "bond_order": 0.29, "charge": -0.61, "hydrogen_bonds_accepted": 2, "angle_from_the_leaving_atom": 101}]}, {"point": "intermediate 2", "what": "an adduct", "molecules": "B₂H₈N₃O₂F + 3 H₂O", "free_energy_at_25_C_kJ_per_mol": {"ωB97M-V": 20.2, "PBE0-D3(BJ)": 19.2, "r²SCAN-D4": 18.3, "LC-ωPBE-D3(BJ)": 19.0, "CCSD(T)": 23.0, "ωB97M-V in C-PCM": 24.5}, "energy_without_thermal_terms_by_ωB97M-V_kJ_per_mol": -48.3, "centre": "B5", "centre's_charge": 0.92, "centre's_neighbours": [{"atoms": "B5–N4", "group": "NH(B), which leaves", "length_ang": 1.528, "bond_order": 0.76, "charge": -0.86, "hydrogen_bonds_accepted": 0}, {"atoms": "B5–O6", "group": "OH", "length_ang": 1.472, "bond_order": 0.77, "charge": -0.77, "hydrogen_bonds_accepted": 1, "angle_from_the_leaving_atom": 110}, {"atoms": "B5–O7", "group": "OH", "length_ang": 1.47, "bond_order": 0.78, "charge": -0.81, "hydrogen_bonds_accepted": 1, "angle_from_the_leaving_atom": 113}, {"atoms": "B5–F8", "group": "F", "length_ang": 1.459, "bond_order": 0.68, "charge": -0.55, "hydrogen_bonds_accepted": 0, "angle_from_the_leaving_atom": 108}]}, {"point": "saddle 4", "what": "Between the two ends of its descents, H21 moves from O9 to N4 and H23 moves from O10 to O9.", "unstable_mode_per_cm": "825i", "that_mode_mostly_changes": ["O10–H23", "O9–H23"], "free_energy_at_25_C_kJ_per_mol": {"ωB97M-V": 62.9, "PBE0-D3(BJ)": 52.7, "r²SCAN-D4": 44.8, "LC-ωPBE-D3(BJ)": 57.3, "CCSD(T)": 72.4, "ωB97M-V in C-PCM": 69.0}, "energy_without_thermal_terms_by_ωB97M-V_kJ_per_mol": 6.3, "centre": "B5", "centre's_charge": 0.91, "centre's_neighbours": [{"atoms": "B5–N4", "group": "NH(B), which leaves", "length_ang": 1.544, "bond_order": 0.74, "charge": -0.87, "hydrogen_bonds_accepted": 1}, {"atoms": "B5–O6", "group": "OH", "length_ang": 1.461, "bond_order": 0.83, "charge": -0.82, "hydrogen_bonds_accepted": 0, "angle_from_the_leaving_atom": 115}, {"atoms": "B5–O7", "group": "OH", "length_ang": 1.47, "bond_order": 0.77, "charge": -0.75, "hydrogen_bonds_accepted": 1, "angle_from_the_leaving_atom": 110}, {"atoms": "B5–F8", "group": "F", "length_ang": 1.466, "bond_order": 0.67, "charge": -0.55, "hydrogen_bonds_accepted": 0, "angle_from_the_leaving_atom": 106}], "other_changing_bonds": [{"atoms": "N4–H21", "length_ang": 1.515, "bond_order": 0.23}, {"atoms": "O9–H21", "length_ang": 1.082, "bond_order": 0.59}, {"atoms": "O9–H23", "length_ang": 1.205, "bond_order": 0.43}, {"atoms": "O10–H23", "length_ang": 1.216, "bond_order": 0.41}]}, "intermediate 1", "saddle 2", "the products' complex"], "barrier_at_25_C_kJ_per_mol": {"ωB97M-V": 62.9, "PBE0-D3(BJ)": 52.7, "r²SCAN-D4": 44.8, "LC-ωPBE-D3(BJ)": 57.3, "CCSD(T)": 72.4, "ωB97M-V in C-PCM": 69.0}}, "net_reaction": {"about": "That bond's reaction with the neutral reagent, between separate molecules in the continuum with no explicit water, each at 1 mol/L but for water, which is pure. Against eight measured equilibria, ωB97M-V's net reactions are 28 kJ/mol (109%) too favourable for the four in which HF replaces a borate's OH, and 6 (47%) off on average for the rest. Against the NBS tables (Wagman et al., J. Phys. Chem. Ref. Data 11, Suppl. 2, 1982), ωB97M-V in SMD hydrates a lone HF 14 kJ/mol (43%) too weakly, and a water 4 kJ/mol (16%) too strongly, which by itself makes the side with HF too high.", "smiles": "F + NB(N)NB(O)O >> NB(N)N + OB(O)F", "free_energy_at_25_C_kJ_per_mol": {"ωB97M-V": -50.8, "PBE0-D3(BJ)": -48.5, "r²SCAN-D4": -54.0, "LC-ωPBE-D3(BJ)": -49.8, "CCSD(T)": -47.4, "ωB97M-V in C-PCM": -51.4}, "energy_without_thermal_terms_by_ωB97M-V_kJ_per_mol": -34.1}, "other_saddles_or_held_points": {"about": "These are the structures' own B3LYP-D4 energies, with no thermal terms, above the reactants' complex. None is on the paths above.", "list": [{"between": ["intermediate 2", "an adduct"], "is_a_saddle": true, "energy_kJ_per_mol": 56.5, "changing_bonds_ang": ["O–H 1.23", "O–H 1.02", "O–H 1.19"]}, {"between": ["intermediate 1", "an adduct"], "is_a_saddle": true, "energy_kJ_per_mol": 69.8, "changing_bonds_ang": ["N–H 1.74", "O–H 1.45", "O–H 1.29", "O–H 1.06", "O–H 1.14"]}]}, "starts_in_the_search": 8684, "series": ["B–NHB(NH₂)₂, with NH₂ or OH on the centre, in which what changes is the number of OH groups on the centre", "B(OH)₂–NHB(NH₂)₂ with each etchant"], "structures_ang": {"the separate cluster": ["N 1.268 0.641 -1.154", "B 0.396 0.937 -0.065", "N 0.365 2.250 0.501", "N -0.483 -0.084 0.497", "B -0.671 -1.453 0.158", "O 0.046 -2.025 -0.876", "O -1.564 -2.276 0.825", "H 1.319 -0.276 -1.581", "H 1.886 1.332 -1.564", "H -0.236 2.506 1.276", "H 0.952 3.008 0.172", "H -1.058 0.241 1.272", "H -0.172 -2.960 -1.002", "H -2.047 -1.840 1.542"], "the reactants' complex": ["N -0.712 0.441 -1.050", "B -0.737 -1.084 -1.064", "N -1.207 -1.702 -2.229", "N -0.329 -1.803 0.097", "B 0.231 -1.462 1.384", "O 0.123 -2.441 2.358", "O 0.846 -0.292 1.717", "F 1.637 1.328 -0.142", "O -2.003 1.760 1.112", "O 0.333 3.217 1.162", "O 2.850 -0.690 -1.406", "H -1.310 0.833 -0.283", "H -1.034 0.849 -1.933", "H -1.529 -1.187 -3.043", "H -1.260 -2.711 -2.333", "H -0.541 -2.799 0.033", "H 0.567 -2.186 3.181", "H 1.136 0.321 0.991", "H 0.248 0.824 -0.847", "H -2.017 1.213 1.912", "H -1.204 2.336 1.210", "H 0.288 4.024 0.627", "H 0.887 2.584 0.636", "H 2.436 0.075 -0.939", "H 2.302 -1.448 -1.149"], "saddle 1": ["N -2.741 1.092 -0.661", "B -1.878 0.264 0.074", "N -2.216 -0.523 1.186", "N -0.400 0.227 -0.364", "B 0.502 1.200 0.404", "O 0.964 0.893 1.631", "O 0.568 2.446 -0.137", "F 2.326 0.177 -0.926", "O 0.850 0.474 -2.995", "O 2.090 -2.201 -0.043", "O 0.624 -1.697 2.168", "H -2.442 1.638 -1.461", "H -3.725 1.198 -0.432", "H -1.531 -1.079 1.690", "H -3.155 -0.560 1.568", "H -0.294 0.422 -1.377", "H 0.835 -0.054 1.917", "H 1.078 3.070 0.402", "H -0.038 -0.725 -0.235", "H 0.944 1.382 -3.319", "H 1.524 0.386 -2.256", "H 2.209 -1.275 -0.429", "H 1.657 -2.718 -0.739", "H 1.088 -2.034 2.950", "H 1.160 -2.001 1.386"], "intermediate 1": ["N 1.686 1.733 -0.504", "B 1.412 0.371 -0.301", "N 1.346 -0.594 -1.339", "N 1.125 -0.095 1.119", "B -0.449 -0.185 1.600", "O -1.050 1.125 1.505", "O -1.150 -1.173 0.841", "F -0.347 -0.627 2.955", "O -1.971 2.209 -0.820", "O 0.492 -3.287 0.163", "O -1.592 -0.351 -1.821", "H 1.856 2.128 -1.423", "H 1.686 2.417 0.245", "H 1.291 -1.589 -1.128", "H 1.705 -0.391 -2.267", "H 1.605 0.516 1.788", "H -1.660 1.864 0.054", "H -0.163 -2.593 0.421", "H 1.526 -1.028 1.268", "H -2.903 2.439 -0.685", "H -1.779 0.591 -1.598", "H -0.038 -3.998 -0.226", "H -0.598 1.785 2.049", "H -1.416 -0.867 -0.053", "H -0.613 -0.401 -1.845"], "saddle 2": ["N 0.457 -1.589 -1.013", "B 0.271 -1.334 0.383", "N 1.395 -1.353 1.283", "N -1.031 -0.890 0.871", "B -1.388 1.274 0.713", "O -1.305 1.433 -0.659", "O -0.480 1.759 1.626", "F -2.683 1.212 1.185", "O -2.494 -0.587 -2.172", "O 2.163 1.373 0.927", "O 1.209 1.177 -1.680", "H -0.348 -1.704 -1.624", "H 1.270 -2.106 -1.336", "H 2.228 -1.874 1.017", "H 1.224 -1.418 2.284", "H -1.833 -1.229 0.342", "H -3.138 -0.184 -2.772", "H 0.457 1.763 1.330", "H -1.199 -1.034 1.866", "H -2.119 0.168 -1.663", "H 1.045 0.210 -1.594", "H 2.041 0.408 1.122", "H 1.723 1.384 -0.870", "H 2.919 1.670 1.454", "H -0.383 1.471 -1.019"], "the products' complex": ["N -2.572 0.920 0.593", "B -1.857 -0.275 0.343", "N -0.682 -0.587 1.270", "N -2.102 -1.161 -0.713", "B 2.154 0.643 -0.385", "O 1.195 0.653 -1.485", "O 1.491 1.086 0.848", "F 3.250 1.556 -0.682", "O 2.697 -0.705 -0.208", "O 0.906 -2.703 0.212", "O -0.767 2.575 -1.262", "H -3.445 1.122 0.114", "H -2.467 1.434 1.463", "H -0.957 -0.584 2.259", "H -0.232 -1.500 1.052", "H -1.533 -1.982 -0.892", "H 0.094 0.125 1.161", "H 1.175 1.997 0.760", "H 1.321 -3.363 0.787", "H 1.619 0.464 -2.333", "H 3.389 -0.718 0.468", "H -2.850 -1.021 -1.385", "H 1.609 -2.017 0.054", "H -0.051 1.908 -1.392", "H -1.383 2.133 -0.647"], "saddle 3": ["N -1.655 -1.778 0.422", "B -1.436 -0.345 0.940", "N -2.590 0.387 1.268", "N -0.108 0.119 1.007", "B 1.159 -0.557 0.665", "O 1.135 -1.964 0.760", "O 2.369 0.069 0.973", "F 1.175 -0.371 -1.253", "O -0.929 -1.483 -2.271", "O 0.824 2.163 -1.684", "O 2.161 2.825 0.602", "H -2.576 -2.167 0.645", "H -1.532 -1.782 -0.623", "H -3.529 0.007 1.210", "H -2.554 1.347 1.593", "H -0.004 1.096 1.273", "H 1.992 -2.354 0.541", "H 2.322 1.049 0.913", "H -0.925 -2.408 0.780", "H -0.078 -1.072 -1.945", "H -0.666 -2.298 -2.724", "H 1.300 2.398 -2.495", "H 0.957 1.179 -1.575", "H 1.536 3.240 1.216", "H 1.653 2.699 -0.239"], "intermediate 2": ["N -0.714 -1.440 0.668", "B -0.492 -0.048 1.287", "N -1.664 0.657 1.680", "N 0.821 0.418 1.349", "B 2.104 -0.198 0.790", "O 2.324 0.279 -0.585", "O 2.088 -1.667 0.780", "F 3.214 0.251 1.623", "O -1.515 -1.155 -2.032", "O 0.291 0.879 -2.199", "O -1.801 2.241 -0.895", "H -1.365 -2.022 1.207", "H -1.094 -1.369 -0.308", "H -2.560 0.187 1.778", "H -1.598 1.496 2.250", "H 0.936 1.363 1.712", "H 3.075 -0.171 -0.998", "H 2.186 -2.013 1.679", "H 0.203 -1.920 0.610", "H -2.394 -0.753 -2.107", "H -0.881 -0.414 -2.199", "H 1.074 0.652 -1.618", "H 0.659 1.185 -3.041", "H -1.849 1.732 -0.060", "H -1.049 1.830 -1.373"], "saddle 4": ["N -0.083 0.113 -1.795", "B 0.884 0.752 -0.923", "N 1.473 1.986 -1.311", "N 1.183 0.177 0.388", "B 1.182 -1.340 0.677", "O 2.129 -2.121 -0.116", "O -0.163 -1.890 0.451", "F 1.532 -1.482 2.093", "O -0.593 1.159 2.005", "O -2.196 -0.483 1.271", "O -2.695 0.793 -1.009", "H -0.056 0.353 -2.783", "H -0.233 -0.885 -1.660", "H 2.127 2.494 -0.726", "H 1.275 2.443 -2.195", "H 2.026 0.597 0.784", "H -1.493 -1.140 0.958", "H -0.157 -2.856 0.500", "H -1.772 0.608 -1.345", "H -0.298 1.004 2.917", "H 0.186 0.786 1.352", "H -2.533 -0.059 0.428", "H -1.462 0.372 1.730", "H 3.025 -1.764 -0.036", "H -3.290 0.384 -1.656"]}, "run_times": ["search by a learned potential (OrbMol-v2) plus a model of solvation (25 atoms): 598 s on 32 vCPUs (Intel Xeon).", "convergence of saddles, with the descents to their ends, by B3LYP-D4 in C-PCM water, in PySCF, 6 runs (25 atoms): 398 to 601 s each on 8 vCPUs (AMD EPYC, Intel Xeon).", "relaxation of the lowest candidates by B3LYP-D4 in C-PCM water, in PySCF, 4 runs (25 atoms): 208 to 432 s each on 8 vCPUs (Intel Xeon).", "vibrations by B3LYP-D4 in C-PCM water, in PySCF, 8 runs (25 atoms): 498 to 834 s each on 16 vCPUs (AMD EPYC, Intel Xeon).", "def2-TZVPD single points in PySCF, in four functionals in SMD water, and in ωB97M-V also in C-PCM and a vacuum, 15 runs (2 to 25 atoms): 11 to 1,103 s each on 4 vCPUs (AMD EPYC, Intel Xeon).", "search by a learned potential (OrbMol-v2) plus a model of solvation, 2 runs (11 to 14 atoms): 186 to 238 s each on 16 vCPUs (AMD EPYC).", "relaxation of the lowest candidates by B3LYP-D4 in C-PCM water, in PySCF, 5 runs (2 to 14 atoms): 12 to 117 s each on 4 vCPUs (AMD EPYC, Intel Xeon).", "vibrations by B3LYP-D4 in C-PCM water, in PySCF, 5 runs (2 to 14 atoms): 7 to 252 s each on 4 vCPUs (AMD EPYC, Intel Xeon).", "search by a learned potential (OrbMol-v2) plus a model of solvation, 3 runs (2 to 10 atoms): 11 to 273 s each on 4 vCPUs (AMD EPYC)."]}